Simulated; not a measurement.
{"formula": "Cr2CoRh9", "space_group": "P4/mmm", "property": "magnetocrystalline anisotropy and orbital moments", "method": {"name": "r²SCAN with spin–orbit coupling, in the projected form, by second variation, summed by tetrahedra", "program": "dft", "known_error": "On 20 ferromagnetic metals in our tests, given their measured structures and orders, it had the measured easy direction for 16 and the anisotropy constant within a factor of two for 10, but another order can reverse its sign. r²SCAN has no unique form for spins that can tilt. On 60 random magnets with small cells, in the DFT code but with smearing, older PAW data and coarser k-meshes, the spin–orbit part in its multicollinear form, which we trust less, differed from the projected form's by a median of 21%, and had the other sign for 6. In the projected form, second variation came within 10% of self-consistent runs for 56 of the 58 of those that had both."}, "notes": ["In the calculated order, spins are opposed in all of the Co–Cr pairs at 3.76 Å and in none of the Co–Co pairs at 3.78 Å. The real crystal's pattern can be another.", "The anisotropy is for 0 K, and includes the dipolar energy. We haven't tested the orbital moments against measurements.", "An element's sites are numbered as they come in the structure.", "The remaining notes are on the crystal's structure and ground state.", "r²SCAN puts the magnetic metals Cr, Fe and Co too low in energy beside many of their compounds, so one that has been made can seem unstable, most of all where that element is among its competing phases.", "r²SCAN can give a metal moments that are too large, or that the real one lacks, and can choose the wrong order."], "values": {"anisotropy_constant_MJ_per_m3": -0.35, "anisotropy_energy_meV_per_magnetic_atom": -0.12, "easy_plane_at_right_angles_to": "c", "direction_is_clear_of_the_k_point_error": true, "spin_magnetisation_T": 0.05, "orbital_moments_μB": {"spins along c": {"Cr": 0.009, "Co": 0.092, "Rh1": 0.014, "Rh2": 0.036, "Rh3": 0.043, "Rh4": 0.035}, "spins along a": {"Cr": 0.007, "Co": 0.094, "Rh1": 0.018, "Rh2": 0.04, "Rh3": 0.036, "Rh4": 0.036}}}, "structure": {"cell": {"a": 3.781, "c": 11.305}, "sites": [["Cr", "2g", 0, 0, 0.3322], ["Co", "1a", 0, 0, 0], ["Rh", "1c", 0.5, 0.5, 0], ["Rh", "2e", 0, 0.5, 0.5], ["Rh", "2h", 0.5, 0.5, 0.3328], ["Rh", "4i", 0, 0.5, 0.1641]], "relaxed_in": "r²SCAN", "starting_structure": "a calculated one from the Alexandria database"}, "ground_state": {"method": "r²SCAN", "program": "dft", "energy_above_hull_meV_per_atom": 13, "magnetic_order": "ferrimagnetic"}, "notes_on_the_results": {"notes": ["Spin–orbit coupling is added to the collinear state by second variation. In r²SCAN the spin moments within atomic spheres are Cr 2.79, Co −2.19, Rh1 −0.32, Rh2 −0.34, Rh3 −0.30, Rh4 −0.41 μB. The magnetic atoms are taken to be those of Cr and Co.", "The spins lie in the plane at right angles to c. Along c they cost 0.117 meV per magnetic atom more, so K = −0.347 MJ/m³, to within about 0.057 from the k-points and how they are summed.", "In meV per magnetic atom, the energy along a less that along c is made of −0.053 from spin–orbit coupling in second variation with smearing, −0.022 from removing the smearing and −0.042 from the dipolar fields between the atoms (without a sample's shape). Half the change in each element's spin–orbit energy is Cr −0.026, Co +0.075, Rh −0.092. That splits what two elements cause together equally between them, and would add up to the first part if second order were exact.", "Orbital moments are means over a site's atoms, projected on orthogonalised (Löwdin) atomic orbitals, in second variation, and positive where parallel to the atom's spin.", "The anisotropy field 2|K|/M would be 17.0 T, but no field, magnetic hardness or energy product is given as a value where μ₀M is under 0.2 T.", "The dipolar part is summed over the spin density of the run without spin–orbit coupling. It leaves out each atom's field on itself, taking an atom to be all the points that lie nearest to it.", "In its projected form, r²SCAN sees the spin density only along the direction that is being tested, so a tilt of the spins away from that direction has no exchange field.", "The finest k-mesh has 7,776 points. The directions' energies are summed on it by tetrahedra, which have no smearing but converge more slowly with the k-mesh. The density, the spin and orbital moments and the elements' shares have a Gaussian smearing of 0.1 eV. The PAW data and the cutoff, of 561 eV, are the defaults of the DFT code."]}, "run_times": {"this_property": ["r²SCAN single point (12 atoms, 288 k-points, spin-polarised): 14 s on 8 vCPUs (Intel Xeon).", "NumPy and SciPy, dipolar sum over the spin density: 3 s on 8 vCPUs (Intel Xeon).", "r²SCAN single point with force-theorem magnetic anisotropy, continued from the converged state, 2 runs (12 atoms, 288 k-points, spin-polarised): 1.8 min (2,304-point k-mesh for the non-self-consistent bands) and 5.4 min (7,776-point k-mesh for the non-self-consistent bands) on 8 vCPUs (Intel Xeon).", "Together these used 60 vCPU-minutes."]}}